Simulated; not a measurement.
{"formula": "CuCoMn4S8", "space_group": "F-43m", "property": "magnetic ground state among collinear orders", "method": {"name": "r²SCAN", "program": "dft", "known_error": "On metals of V to Ni other than oxides and halides in our tests, it told rightly whether a magnet has a net moment or is an antiferromagnet in 82 of 96, made strong magnets' net moments 14% too large on average, and gave moments to 13 of 22 that have no magnetic order. Its competing phases and elements may have used any of our builds. Put on one zero, their energies agreed within 0.13 meV per atom in nine of ten, but about one magnetic run in fifty ended in another state."}, "notes": ["The moments are spins alone, and a site's is that within a sphere whose radius is about 0.4 of its atom's shortest bond.", "A label such as S1 counts that element's sites, in the structure's order.", "The polarisation is averaged over about 0.1 eV.", "Without a U, r²SCAN can turn an insulating sulfide or selenide with moments into a metal, as r²SCAN did GaV₄S₈ in our tests, though most such metals had no gap in HSE06 either.", "r²SCAN can give a metal moments that are too large, or that the real one lacks, and can choose the wrong order."], "caution": "Some of these results are doubtful; see the notes after them.", "structure": {"cell": {"a": 9.899}, "sites": [["Cu", "4a", 0, 0, 0], ["Co", "4c", 0.25, 0.25, 0.25], ["Mn", "16e", 0.6254, 0.6254, 0.6254], ["S", "16e", 0.38, 0.38, 0.38], ["S", "16e", 0.8687, 0.8687, 0.8687]], "relaxed_in": "r²SCAN", "starting_structure": "a calculated one, made by putting other elements into a structure from the Materials Project or the Crystallography Open Database and relaxing it with the learned potential PET-OMat"}, "values": {"magnetic_order": "ferrimagnetic", "kind_of_order_is_decided_in_this_method": true, "net_moment_μB_per_formula_unit": 12.0, "magnetisation_T": 0.58, "site_moments_μB": {"Cu": -0.18, "Co": -2.15, "Mn": 3.62, "S1": -0.11, "S2": -0.11}, "spin_polarisation_at_fermi_level_percent": 100, "whole_band_gap_of_the_insulating_spin_eV": 0.58, "list_of_orders": [{"order": "the ground state's order (spins opposed in none of the Mn–Mn pairs at 3.49 Å, none at 3.51 Å and all of the Co–Mn pairs at 4.11 Å)", "energy_meV_per_magnetic_atom": 0}, {"order": "spins opposed in half of the Mn–Mn pairs at 3.49 Å, half at 3.51 Å and 3/4 of the Co–Mn pairs at 4.11 Å", "energy_meV_per_magnetic_atom": 57}, {"order": "spins opposed in none of the Mn–Mn pairs at 3.49 Å, 2/3 at 3.51 Å and 2/3 of the Co–Mn pairs at 4.11 Å", "energy_meV_per_magnetic_atom": 101}]}, "ground_state": {"method": "r²SCAN", "program": "dft", "energy_above_hull_meV_per_atom": 5}, "notes_on_the_results": {"notes": ["By their coarse meshes of k-points, the list's energies can be several meV off.", "Spins are parallel out to 3.51 Å, and opposed in all of the Co–Mn pairs at 4.11 Å.", "This is the lowest state found from nine collinear starts. The list's distances and energies, per Co or Mn atom, are from rougher runs with fewer k-points, on the structure relaxed from parallel spins. Some spins of a parallel start turned over by themselves, so there is no relaxed parallel state to compare with. The list leaves out further states, from +101 up.", "It is a half-metal, with its gap in the minority spin."]}}